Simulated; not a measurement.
{"material": "amorphous Ge₁₄Te₄₆Se₄₀", "nominal_atomic_percent": {"Ge": 14.0, "Se": 40.0, "Te": 46.0}, "how_its_cells_were_made": "A learned potential (a NEP) cooled 6 melts of about 100 atoms (starting temperature 1200 K) at 0.7 K/ps, under 0.3 GPa, and another, PET-MAD, annealed them. VASP, in r²SCAN+rVV10 without spin, then relaxed each glass's atoms and volume at 0 K. The melts were cooled under a load, which was chosen to bring six trial glasses near their measured densities. So fast a quench leaves more disorder than a real glass has, and the composition may really crystallise or unmix.", "cell": "Number 6 of 6. One cell's values scatter about the glass's.", "atoms_in_the_cell": {"Ge": 14, "Se": 40, "Te": 46}, "structure": {"method": "A learned potential's quench, last relaxed in r²SCAN+rVV10 by our DFT code.", "cubic_cell_side_angstrom": 14.918, "positions_angstrom": {"Ge": [[12.32, 2.2, 9.87], [5.1, 14.09, 5.23], [5.15, 8.32, 8.2], [2.98, 6.64, 5.35], [7.09, 14.15, 2.18], [7.66, 0.89, 7.4], [4.85, 6.36, 10.56], [6.84, 10.35, 11.45], [13.52, 14.48, 12.09], [1.52, 9.2, 14.77], [13.32, 2.2, 3.84], [1.7, 3.12, 3.39], [0.55, 6.24, 7.53], [2.1, 5.91, 0.91]], "Se": [[4.13, 11.99, 8.9], [12.06, 4.21, 4.02], [1.69, 1.5, 1.72], [6.77, 11.84, 1.73], [12.38, 10.02, 11.18], [2.13, 7.87, 12.9], [3.46, 8.21, 9.84], [10.26, 2.9, 8.9], [14.15, 13.23, 10.08], [11.53, 0.72, 11.56], [7.82, 0.52, 0.29], [7.18, 2.97, 6.54], [13.54, 1.13, 8.12], [10.0, 0.65, 7.8], [14.05, 9.35, 0.04], [4.57, 11.76, 5.38], [0.91, 6.0, 13.71], [4.54, 8.5, 5.96], [12.31, 0.16, 4.63], [13.54, 4.92, 7.24], [14.27, 12.3, 2.34], [5.49, 9.22, 12.94], [0.73, 5.18, 2.73], [7.37, 13.83, 6.01], [7.67, 7.57, 1.37], [5.07, 0.12, 3.03], [2.56, 8.12, 1.69], [3.88, 3.36, 4.35], [0.71, 7.99, 5.77], [9.03, 9.34, 11.33], [4.12, 4.67, 0.59], [6.46, 0.61, 9.43], [0.31, 2.57, 5.23], [6.38, 6.37, 8.67], [0.21, 1.03, 13.08], [2.61, 5.15, 7.37], [2.27, 11.43, 14.57], [9.04, 14.51, 3.52], [11.06, 2.25, 1.13], [12.9, 12.91, 13.77]], "Te": [[3.72, 14.48, 14.31], [2.51, 14.18, 11.87], [12.78, 9.85, 5.09], [13.77, 3.24, 13.39], [7.52, 4.04, 3.48], [1.84, 11.73, 2.23], [10.24, 14.86, 1.16], [3.62, 0.86, 6.54], [10.14, 11.68, 7.98], [10.62, 11.35, 4.18], [8.33, 14.12, 10.52], [4.71, 5.41, 3.03], [8.34, 5.02, 1.08], [9.32, 9.15, 8.79], [12.79, 11.21, 7.56], [14.77, 10.99, 11.14], [7.14, 8.02, 3.78], [0.95, 1.59, 9.15], [10.27, 5.33, 10.81], [3.23, 3.38, 13.01], [11.01, 11.8, 12.49], [9.65, 8.29, 4.99], [9.31, 3.59, 12.77], [13.93, 1.63, 1.36], [13.53, 8.13, 2.18], [12.25, 6.38, 12.43], [10.88, 10.31, 1.59], [6.39, 10.66, 8.75], [3.29, 4.23, 10.37], [1.99, 11.71, 5.47], [8.78, 11.56, 0.16], [6.78, 12.78, 12.33], [9.65, 5.88, 6.58], [12.19, 6.96, 8.1], [6.28, 6.55, 12.68], [5.38, 1.59, 13.28], [14.75, 7.77, 9.5], [1.69, 14.18, 7.75], [14.03, 4.0, 10.7], [6.87, 3.81, 11.58], [14.52, 13.8, 4.46], [1.09, 9.85, 7.6], [10.55, 7.66, 14.25], [11.56, 6.19, 1.43], [3.12, 11.57, 11.2], [9.82, 3.39, 5.2]]}}, "density": {"method": "The volume that VASP's r²SCAN+rVV10 gave after the learned potential's quench.", "known_error": "It was about 4% under the measured density in 32 chalcogenide glasses and films.", "g_per_cm3": 5.02}, "thermal_conductivity": {"method": "Calculated by the harmonic theory of Allen and Feldman, in r²SCAN+rVV10 without spin, by our plane-wave PAW DFT code. That relaxed the cell's atoms again at its volume, to 0.003 eV/Å, and found its force constants by perturbation theory, at 300 eV and Γ. They were interpolated to 4×4×4 wavevectors, with the long-ranged forces of the Born charges. A mode's diffusivity sums its couplings to the others by the heat flux, and we gave that sum's delta function a Gaussian's standard deviation of 0.3 meV, which is four spacings of the lower half of the modes. The modes have Bose–Einstein statistics, and the structure is frozen at every temperature. Anharmonicity, the long free paths of sound waves, any electrons' heat and a film's interfaces are left out.", "known_error": "It usually reads low, and it failed its check on changes. For about 35 chalcogenide glasses and films at room temperature, it gave a median of about 0.75 of the measured value, and 0.6 to 1.15 for eight in ten. Most bulk selenides read about 0.7, as did Ge₂Sb₂Te₅, the best-measured film, while one laboratory's films and two Te-rich glasses mostly read high. It followed the changes among bulk Ge–Ga–Se glasses, but among like tellurides it did worse than assuming none. Other temperatures are unchecked, and many such glasses soften or crystallise below 600 K.", "cautions": ["Some of these results are doubtful; see the notes after them."], "at_300_k_w_per_m_k": 0.128, "along_x_y_and_z_at_300_k_w_per_m_k": [0.136, 0.123, 0.125], "by_temperature_w_per_m_k": {"100 K": 0.12, "150 K": 0.125, "200 K": 0.126, "250 K": 0.127, "300 K": 0.128, "400 K": 0.128, "500 K": 0.129, "600 K": 0.129}, "notes_on_the_results": {"cautions": ["In this cell, some interpolated modes away from Γ are imaginary, and are left out."]}}, "dielectric_response": {"method": "Perturbation theory in r²SCAN+rVV10 by our DFT code, on one shifted k-point, with the ions' part from the harmonic modes at Γ. One soft mode can dominate that part in a cell.", "known_error": "These weren't checked against measurements, and defect levels in a quenched cell's gap can inflate them. In 99 chalcogenide cells the electronic constant was a median 6% above that of a method in VASP, and the static one 9%. In this cell, the program warned that the k-points may be too few for this response.", "electronic_dielectric_constant": 12.7, "static_dielectric_constant": 23.2, "mean_born_charges_e": {"Ge": 2.57, "Se": -1.29, "Te": 0.34}}, "run_times": ["r²SCAN+rVV10 relaxation, perturbation theory with a field and Allen–Feldman sums in our DFT code (100 atoms): 3,124 s on 16 vCPUs (AMD EPYC)."]}